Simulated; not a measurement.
{"formula": "Ca2Pt", "space_group": "P-62m", "property": "plasma frequency and Fermi velocity", "method": {"name": "r²SCAN", "program": "The DFT code and BoltzTraP2 26.3.1", "known_error": "In our tests on 28 metals, its plasma frequencies missed the measured ones by 13% in the median and were mostly too high, most of all in the magnets Fe and FeSn, at 1.7 and 2.6 times the measured."}, "notes": ["BoltzTraP2 interpolated the bands from 209 irreducible k-points. The sums over the Fermi surface are at 300 K, without spin–orbit coupling. The plasma frequency is Drude's, unscreened. All electrons are taken to have one mean free path λ, which isn't calculated. Correlations that make electrons heavier are left out."], "caution": "The crystal's structure or ground state is in some doubt; see the notes after the results.", "values": {"plasma_frequency_eV": 2.4, "rms_fermi_velocity_1e5_m_per_s": 3.86, "resistivity_times_mean_free_path_1e-16_ohm_m2": 35.8, "lowest_plasma_frequency_eV": 2.36, "highest_plasma_frequency_eV": 2.46, "resistivity_times_mean_free_path_along_best_axis_1e-16_ohm_m2": 33.4, "resistivity_times_mean_free_path_along_worst_axis_1e-16_ohm_m2": 37.1}, "structure": {"cell": {"a": 7.803, "c": 4.39}, "sites": [["Ca", "3f", 0.4109, 0, 0], ["Ca", "3g", 0.7426, 0, 0.5], ["Pt", "1a", 0, 0, 0], ["Pt", "2d", "1/3", "2/3", 0.5]], "relaxed_in": "r²SCAN", "starting_structure": "a calculated one from the Alexandria database"}, "ground_state": {"method": "r²SCAN", "program": "dft", "energy_above_hull_meV_per_atom": 20, "magnetic_order": "none"}, "notes_on_the_results": {"notes": ["The plasma frequency is 2.36 eV in the ab plane and 2.46 along c, with a root mean square of 2.40. On their own k-mesh, these sums have 0.38 states per eV and atom at the Fermi level.", "The resistivity times λ is 37.1 × 10⁻¹⁶ Ω m² in the ab plane and 33.4 along c, with a harmonic mean of 35.8.", "The remaining notes are on the crystal's structure and ground state.", "Another structure of this formula, one built by analogy with a form of Yb₂Pt, in space group Pnma, lies 8 meV per atom below the crystal."]}, "run_times": {"this_property": ["r²SCAN single point with band energies (9 atoms, 225 k-points, bands at 42 k-points): 22 s on 4 vCPUs (AMD EPYC).", "r²SCAN single point with band energies, 4 runs (9 atoms, 225 k-points): from 7 s (bands at 209 k-points) to 33 s (bands at 320 k-points) on 16 vCPUs, summing to 75 s.", "BoltzTraP2, band interpolation and Boltzmann transport, 3 runs (9 atoms, 7 bands): from 3 s (42 irreducible k-points) to 3 s (209 irreducible k-points) on 4 vCPUs (AMD EPYC), summing to 9 s.", "Together these used 22 vCPU-minutes."]}}